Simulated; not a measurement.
{"material": "amorphous Zr₆₁Nb₃₉ oxide", "nominal_atomic_percent": {"Nb": 12.21, "O": 68.7, "Zr": 19.09}, "how_its_cells_were_made": "The learned potential PET-MAD-S 1.6 cooled 6 melts of about 99 atoms (starting temperature 3700 to 4100 K) at 82 to 91 K/ps, with its pressure corrected to DFT's, to 45% of their starting temperature, and then to 300 K in a few ps. VASP, in r²SCAN+rVV10 without spin, then relaxed each glass's atoms and volume at 0 K. Springs kept the hot anions from pairing. So fast a quench leaves more disorder than a real glass has, and the composition may really crystallise or unmix.", "cell": "Number 6 of 6. One cell's values scatter about the glass's.", "atoms_in_the_cell": {"Nb": 12, "O": 68, "Zr": 19}, "structure": {"method": "A learned potential's quench, last relaxed in r²SCAN+rVV10 by our DFT code.", "cubic_cell_side_angstrom": 10.683, "positions_angstrom": {"Nb": [[4.69, 5.92, 5.13], [2.87, 3.46, 6.88], [10.48, 4.18, 3.39], [9.77, 0.16, 10.11], [7.82, 6.29, 7.64], [3.09, 4.65, 0.61], [4.0, 9.17, 6.76], [10.3, 3.94, 10.31], [9.1, 9.15, 5.99], [7.68, 1.69, 8.13], [6.84, 9.45, 9.43], [2.95, 2.04, 3.63]], "O": [[1.41, 2.07, 7.3], [5.1, 6.67, 10.57], [9.97, 1.2, 6.33], [10.09, 2.06, 0.24], [10.65, 9.27, 6.94], [9.62, 6.79, 8.45], [5.25, 8.73, 8.45], [8.76, 4.77, 6.93], [2.76, 8.97, 0.74], [0.44, 4.4, 8.65], [3.58, 3.39, 2.33], [7.6, 0.44, 2.84], [5.51, 4.22, 4.47], [3.55, 2.58, 5.39], [1.58, 3.69, 0.36], [1.03, 6.72, 6.73], [1.3, 8.63, 3.13], [7.16, 3.39, 1.08], [0.2, 5.87, 0.08], [0.58, 0.08, 8.92], [7.59, 6.65, 1.18], [0.35, 5.97, 3.42], [1.39, 3.28, 3.5], [0.07, 10.33, 0.96], [6.0, 9.37, 0.37], [7.45, 2.74, 3.59], [4.58, 7.34, 6.52], [1.68, 0.8, 4.6], [5.55, 5.21, 1.85], [2.38, 0.78, 2.19], [3.96, 5.02, 7.06], [7.53, 2.33, 6.34], [2.73, 6.17, 1.64], [6.65, 2.94, 9.06], [3.58, 2.7, 8.44], [2.9, 6.08, 4.66], [2.79, 5.61, 9.54], [8.62, 4.92, 10.05], [8.75, 9.2, 10.38], [0.71, 8.13, 10.03], [7.82, 8.01, 6.77], [7.4, 7.54, 9.27], [4.7, 3.9, 10.52], [1.3, 4.24, 6.16], [7.25, 8.36, 3.25], [4.85, 9.18, 2.63], [5.06, 10.04, 5.59], [9.61, 3.35, 4.96], [9.99, 1.6, 2.97], [9.32, 2.53, 8.66], [9.95, 7.74, 1.66], [6.27, 5.51, 8.53], [7.96, 0.88, 10.55], [9.95, 10.16, 4.41], [8.48, 5.26, 3.75], [9.72, 7.68, 4.9], [7.66, 10.38, 5.43], [5.24, 6.89, 3.72], [3.58, 0.36, 10.16], [2.78, 7.96, 8.45], [9.74, 3.97, 1.71], [2.42, 8.96, 5.68], [6.06, 0.51, 8.63], [2.92, 10.49, 7.68], [4.7, 1.14, 3.39], [5.26, 1.59, 0.99], [6.68, 5.87, 6.0], [8.43, 10.52, 8.3]], "Zr": [[1.17, 0.22, 6.55], [2.21, 9.63, 9.54], [1.33, 7.59, 1.34], [10.41, 3.23, 6.94], [6.24, 10.06, 3.86], [4.89, 1.92, 9.67], [0.61, 10.58, 2.93], [1.32, 7.3, 4.93], [1.03, 6.52, 8.67], [8.77, 1.29, 4.62], [6.58, 4.99, 10.61], [7.53, 4.2, 5.2], [9.17, 7.18, 10.47], [4.11, 10.63, 1.42], [5.67, 3.28, 2.5], [8.8, 7.11, 3.14], [8.43, 1.94, 1.6], [5.71, 7.39, 1.79], [4.42, 6.6, 8.61]]}}, "density": {"method": "The volume that VASP's r²SCAN+rVV10 gave after the learned potential's quench.", "known_error": "It was 4% from the measured density (root mean square) in 45 oxide glasses and dense films.", "g_per_cm3": 5.36}, "thermal_conductivity": {"method": "Calculated by the harmonic theory of Allen and Feldman, in r²SCAN+rVV10 without spin, by our plane-wave PAW DFT code. That relaxed the cell's atoms again at its volume, to 0.003 eV/Å, and found its force constants by perturbation theory, at 500 eV and Γ. They were interpolated to 4×4×4 wavevectors, with the long-ranged forces of the Born charges. A mode's diffusivity sums its couplings to the others by the heat flux, and we gave that sum's delta function a Gaussian's standard deviation of 1.2 meV, which is four spacings of the lower half of the modes. The modes have Bose–Einstein statistics, and the structure is frozen at every temperature. Anharmonicity, the long free paths of sound waves, any electrons' heat and a film's interfaces are left out.", "known_error": "It usually reads low, and it failed its check on films. For about 55 bulk oxide glasses at room temperature, it gave a median 0.8 of the measured value, and 0.65 to 1.1 for eight in ten. About a quarter of those were measured as diffusivities, which we multiplied by our own heat capacities. For 19 oxide and nitride films the median was 0.8 too, but that range was 0.5 to 1.6, and it predicted the changes between one laboratory's films no better than assuming none. In–Zn and In–Ga–Zn oxides read 0.45 to 0.75, and no oxide of Hf or Zr could be checked. Other temperatures are nearly unchecked, and the cold values can be much lower still, as Si₃N₄'s was at 100 K.", "at_300_k_w_per_m_k": 1.02, "along_x_y_and_z_at_300_k_w_per_m_k": [1.0, 0.976, 1.07], "by_temperature_w_per_m_k": {"100 K": 0.487, "150 K": 0.691, "200 K": 0.838, "250 K": 0.942, "300 K": 1.02, "400 K": 1.11, "500 K": 1.16, "600 K": 1.19}}, "dielectric_response": {"method": "Perturbation theory in r²SCAN+rVV10 by our DFT code, on a shifted 2×2×2 mesh, with the ions' part from the harmonic modes at Γ. One soft mode can dominate that part in a cell.", "known_error": "These weren't themselves checked against measurements. In 356 oxide cells both constants were a median 2% above those of a method in VASP, whose static constant erred by about 25% against measured oxides. That one was 1.6 to 1.8 times too high for five of nine films with much La or Zr, and only 0.4 to 0.6 of the four highest measured constants, those of Nb₂O₅, SrTa₂O₆, LaLuO₃ and a bismuth borate.", "electronic_dielectric_constant": 5.05, "static_dielectric_constant": 30.6, "mean_born_charges_e": {"Nb": 6.29, "O": -2.62, "Zr": 5.41}}, "run_times": ["r²SCAN+rVV10 relaxation, perturbation theory with a field and Allen–Feldman sums in our DFT code (99 atoms): 547 s on 16 vCPUs (AMD EPYC)."]}